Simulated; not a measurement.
{"material": "A free film of tetragonal (P4₂/nmc) ZrO2 with (110) faces, 6 layers of cations thick, at +1.5% biaxial strain, bare", "series": ["A free film of tetragonal (P4₂/nmc) ZrO2 with (110) faces, 6 layers of cations thick, bare. What changes is the strain.", "A free film of a compound in the phase tetragonal (P4₂/nmc) with (110) faces, 6 layers of cations thick, at +1.5% biaxial strain, bare. What changes is the compound.", "A free film of ZrO2 with faces that come from the fluorite cube's {100}, 6 layers of cations thick, at +1.5% biaxial strain, bare. What changes is the phase and its face."], "method": "Plane-wave PAW DFT in VASP 6.6.1, with static nuclei and a 600 eV cutoff, on a neutral periodic film of Zr12O24 with 14 Å of vacuum and a dipole correction. It was cut from the crystal's r²SCAN+rVV10 structure (indexed on a cell of 3.595, 3.595 and 5.204 Å at 90.0°, 90.0° and 90.0°), with a face of 5.160 × 5.282 Å at 90.0°. Energies are on a 2×2 k-mesh that is shifted off Γ. Levels are on a 2×2 one with Γ, which can miss a band's edge, and so are HSE06's energies, as differences from r²SCAN+rVV10's. One-shot HSE06 is HSE06's energy and levels on r²SCAN+rVV10's orbitals, without self-consistency. There is no vibrational energy, substrate or electrode. The learned potential PET-MAD, with an electrostatic term of ours, relaxed 176 arrangements of a face on 1 cut between the layers of cations, with the inside held, and then 52 whole films. It also relaxed 25 starts made from the forms that like films take at another thickness or strain, in a smaller cell or in a like compound. With steps from PET-MAD, r²SCAN+rVV10 relaxed 7 structures, and this is the lowest that keeps the phase. The others ended -0.61, -0.68, -0.79, -1.65, -1.66 and -2.17 eV from it. No larger cell was searched, and no other phase unless this film or a like one fell into it. It was held to the symmetry that it was cut with. The other functionals' values are single points on that structure and on its crystal's. By our own marks, a film keeps its phase if at most a twentieth of its middle layers' bonds break, as few are new, and as vectors they lie within 0.3 Å of the crystal's on average, and keep 40% of the differences between their lengths. A bond that moves by over 1.2 Å counts as broken.", "known_errors": ["r²SCAN+rVV10's bare surface energies, as means over Wulff shapes, against 17 measured on oxides, nearly all by calorimetry on powders: 28% off on average (our mark is 25%), and 7 are too large in size; the changes between them are 79% off (mark 50%), and 37 of 49 go the right way. This missed our marks. The measurements disagree too: monoclinic ZrO2 has 3.45 J/m² by its heat of solution (Radha et al., 2009), and 1.93 by that of adsorbing water (Drazin and Castro, 2015).", "r²SCAN+rVV10's shifts of the outer atoms, against 18 from diffraction on TiO2, Al2O3, MgO and ZnO: 64% off on average (our mark is 40%), and 12 are too large in size; 16 of 18 have the right sign. This missed our marks.", "The crystals' ionisation energies in HSE06, one-shot or self-consistent, against 9 from photoemission on oxides and GaN: 7% off on average (our mark is 10%), and 3 are too large in size; the changes between them are 71% off (mark 50%), and 24 of 27 go the right way. This missed our marks.", "A search with twice the effort, from another seed, found a lower form, by over 0.02 J/m², in 0 of 40 bare films that keep their phase. The largest gain was 0.00 J/m², or 0% of their mean surface energy.", "The records give the forms so found, but a film with no such start may have missed as much.", "In PBEsol, Quantum ESPRESSO's energies for each area differ from VASP's by 1.1% on average, in 82 of our bare films.", "On average over the 319 of our bare ZrO2 films that had both, one-shot HSE06 differs from self-consistent HSE06 by 0.2% in the energy for each area, +0.05 eV (+0.6%) in the ionisation energy and +0.12 eV (+2.4%) in the gap."], "thickness_at_the_crystal's_density_nm": 1.52, "r²SCAN+rVV10_phase": "Of the 48 bonds that its middle has as cut, it has broken 0, and it has made 0 new. As vectors they lie 0.15 Å from the crystal's, and have 98% of the differences between their lengths. The coordination there is 6.1. So it keeps its phase, but only while its symmetry is held. Without its symmetry, the lowest film that was found lies 2.17 eV a cell (181 meV per cation) lower in r²SCAN+rVV10, at the same lattice. Of the 48 bonds that that one's middle has as cut, it has broken 8, and it has made 0 new. As vectors they lie 0.79 Å from the crystal's, and have 0% of the differences between their lengths. The coordination there is 6.5. So it has left its phase, as it was cut. Of the compound's crystals that we calculated, each turned and strained to fit, the nearest to its middle is monoclinic (P2₁/c), with the atoms a root-mean-square 0.10 Å off, and the next is non-polar orthorhombic (Pbcn), at 0.34 Å.", "energies": {"about": "The film's energy over that of its crystal under the same strain, for the area of its two faces, so it's their mean.", "surface_energy_J_per_m2": {"r²SCAN+rVV10": 2.226, "r²SCAN": 1.974, "PBEsol": 1.912, "LDA": 2.221, "one-shot HSE06": 1.889, "HSE06": 1.888, "spread_as_percent_of_the_main_value": 15}, "the_compound's_usual_phase": "monoclinic (P2₁/c)", "the_film's_energy_over_that_phase's_crystal_meV_per_cation": {"r²SCAN+rVV10": 710.8, "r²SCAN": 650.6, "PBEsol": 647.3, "LDA": 735.3, "one-shot HSE06": 654.7, "HSE06": 653.5}, "its_own_crystal's_part_of_that_meV_per_cation": {"r²SCAN+rVV10": 79.8, "r²SCAN": 90.9, "PBEsol": 105.2, "LDA": 105.5, "one-shot HSE06": 119.0, "HSE06": 118.3}}, "r²SCAN+rVV10_stress": {"about": "The film's stress beyond its crystal's, as the mean of its two faces. It's positive where a face would shrink, and x is along the cell's first axis.", "surface_stress_N_per_m": {"xx": 3.67, "yy": 6.54, "xy": 0.01}, "the_crystal's_own_GPa": {"xx": 6.89, "yy": 4.7, "xy": 0.0}}, "levels_eV": {"the_top's_vacuum_over_the_bottom's": {"r²SCAN+rVV10": 0.0, "r²SCAN": 0.0, "PBEsol": 0.0, "LDA": 0.0, "HSE06": 0.0}, "about_the_edges": "Against the vacuum beside each face. The film's own edges are its last filled and first empty levels, wherever in the film they lie. The crystal's edges are those of the bulk, placed by the mean potential at the middle layers' cations, so they leave out surface states and confinement.", "the_film's_own_edges": {"r²SCAN+rVV10": {"top": {"ionisation_energy": 7.21, "electron_affinity": 3.78}, "bottom": {"ionisation_energy": 7.21, "electron_affinity": 3.78}, "gap": 3.43}, "one-shot HSE06": {"top": {"ionisation_energy": 7.97, "electron_affinity": 3.32}, "bottom": {"ionisation_energy": 7.97, "electron_affinity": 3.32}, "gap": 4.65}, "HSE06": {"top": {"ionisation_energy": 7.92, "electron_affinity": 3.41}, "bottom": {"ionisation_energy": 7.92, "electron_affinity": 3.41}, "gap": 4.52}}, "the_crystal's_edges": {"r²SCAN+rVV10": {"top": {"ionisation_energy": 7.97, "electron_affinity": 3.41}, "bottom": {"ionisation_energy": 7.97, "electron_affinity": 3.41}, "gap": 4.56}, "one-shot HSE06": {"top": {"ionisation_energy": 8.68, "electron_affinity": 2.91}, "bottom": {"ionisation_energy": 8.68, "electron_affinity": 2.91}, "gap": 5.76}, "HSE06": {"top": {"ionisation_energy": 8.69, "electron_affinity": 3.02}, "bottom": {"ionisation_energy": 8.69, "electron_affinity": 3.02}, "gap": 5.66}}}, "r²SCAN+rVV10_structure": {"about": "Coordinations are Hoppe's effective ones, with their weighted bond lengths. An anion's charge is Bader's, with its hydrogens'. A face's anions are those down to 1.2 Å under its outer layer of cations.", "space_group_within_0.05_A": "P222_1", "its_cut_leaves_two_like_faces": true, "the_crystal": {"coordination": 6.3, "bond_A": 2.153, "bader_charge_e": 2.68, "anions": ["8 O on 4 cations at 2.25 Å, -1.34 e"]}, "layers_of_cations_from_the_top": {"coordination": [4.9, 6.1, 6.1, 6.1, 6.1, 4.9], "bond_A": [2.1, 2.16, 2.152, 2.152, 2.16, 2.1], "bader_charge_e": [2.61, 2.68, 2.68, 2.68, 2.68, 2.61]}, "spacings_between_them_A": [2.581, 2.555, 2.546, 2.555, 2.581], "their_changes_from_the_crystal's_percent": [2.2, 1.2, 0.8, 1.2, 2.2], "each_face's_anions_and_any_foreign_ones_inside": {"top": ["2 O on 2 cations at 2.06 Å, -1.27 e", "2 O on 4 cations at 2.27 Å, -1.35 e"], "bottom": ["2 O on 2 cations at 2.06 Å, -1.27 e", "2 O on 4 cations at 2.27 Å, -1.35 e"]}, "cell_A": [[5.16, 0.0, 0.0], [0.0, 5.282, 0.0], [0.0, 0.0, 28.7]], "fractional_positions": {"O": "0.7480 0.2454 0.7553; 0.2520 0.7546 0.7553; 0.2488 0.2701 0.6907; 0.7512 0.7299 0.6907; 0.2360 0.7772 0.6672; 0.7640 0.2228 0.6672; 0.7577 0.7951 0.5950; 0.2423 0.2049 0.5950; 0.7608 0.3092 0.5824; 0.2392 0.6908 0.5824; 0.2500 0.3023 0.5000; 0.2500 0.8217 0.5000; 0.7500 0.1783 0.5000; 0.7500 0.6977 0.5000; 0.7392 0.3092 0.4176; 0.2608 0.6908 0.4176; 0.7423 0.7951 0.4050; 0.2577 0.2049 0.4050; 0.2640 0.7772 0.3328; 0.7360 0.2228 0.3328; 0.2512 0.2701 0.3093; 0.7488 0.7299 0.3093; 0.7520 0.2454 0.2447; 0.2480 0.7546 0.2447", "Zr": "0.5000 0.5000 0.7255; 0.0000 0.0000 0.7212; 0.5000 0.0000 0.6343; 0.0000 0.5000 0.6325; 0.0000 0.0000 0.5462; 0.5000 0.5000 0.5425; 0.0000 0.5000 0.4575; 0.5000 0.0000 0.4538; 0.5000 0.5000 0.3675; 0.0000 0.0000 0.3657; 0.5000 0.0000 0.2788; 0.0000 0.5000 0.2745"}}, "run_times": ["a crystal's r²SCAN+rVV10 relaxation in VASP, with steps from PET-MAD, 11 runs (12 to 24 atoms): 274 to 1,537 s each on 16 vCPUs (AMD EPYC, Intel Xeon).", "a search of the faces with the learned potential PET-MAD, 2 runs (36 atoms): 278 to 316 s each on 16 vCPUs (AMD EPYC).", "a film's r²SCAN+rVV10 relaxation in VASP, with steps from PET-MAD, 11 runs (36 atoms): 632 to 2,228 s each on 16 vCPUs (AMD EPYC, Intel Xeon).", "relaxations with the learned potential PET-MAD, 4 runs (36 atoms): 55 to 71 s each on 8 vCPUs (AMD EPYC, Intel Xeon).", "a film's single points in VASP, in r²SCAN+rVV10, r²SCAN, PBEsol and the LDA, with Bader's charges by critic2 (36 atoms): 842 s on 16 vCPUs (AMD EPYC).", "a film's one-shot HSE06 single point in VASP, after one in r²SCAN+rVV10 (36 atoms): 343 s on 16 vCPUs (Intel Xeon).", "a film's HSE06 single point in VASP, after one in r²SCAN+rVV10 (36 atoms): 2,742 s on 32 vCPUs (Intel Xeon).", "a crystal's single points in VASP, in r²SCAN+rVV10, r²SCAN, PBEsol and the LDA, with Bader's charges by critic2, 2 runs (12 atoms): 221 to 234 s each on 8 vCPUs (AMD EPYC).", "a crystal's one-shot HSE06 single point in VASP, after one in r²SCAN+rVV10, 4 runs (12 atoms): 96 to 197 s each on 8 vCPUs (AMD EPYC).", "a crystal's HSE06 single point in VASP, after one in r²SCAN+rVV10, 2 runs (12 atoms): 699 to 736 s each on 16 vCPUs (AMD EPYC).", "a crystal's single points in VASP, in r²SCAN+rVV10, r²SCAN, PBEsol and the LDA, with Bader's charges by critic2, 2 runs (12 atoms): 155 to 179 s each on 16 vCPUs (AMD EPYC).", "a crystal's HSE06 single point in VASP, after one in r²SCAN+rVV10, 2 runs (12 atoms): 952 to 1,148 s each on 32 vCPUs (AMD EPYC).", "a crystal's r²SCAN+rVV10 relaxation in VASP, with steps from PET-MAD, 2 runs (12 atoms): 330 to 446 s each on 8 vCPUs (Intel Xeon)."]}